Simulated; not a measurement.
{"formula": "Sr4N2F5", "space_group": "Immm", "property": "plasma frequency and Fermi velocity", "method": {"name": "r²SCAN", "program": "The DFT code and BoltzTraP2 26.3.1", "known_error": "In our tests on 28 metals, its plasma frequencies missed the measured ones by 13% in the median and were mostly too high, most of all in the magnets Fe and FeSn, at 1.7 and 2.6 times the measured."}, "notes": ["BoltzTraP2 interpolated the bands from 498 irreducible k-points. The sums over the Fermi surface are at 300 K, without spin–orbit coupling. The plasma frequency is Drude's, unscreened. All electrons are taken to have one mean free path λ, which isn't calculated. Correlations that make electrons heavier are left out.", "These are the figures of the magnetic order that is given, and can change much with that order.", "The remaining notes are on the crystal's structure and ground state.", "Without a U, r²SCAN can turn an insulating oxide or halide with moments into a metal.", "r²SCAN can give a metal moments that are too large, or that the real one lacks, and can choose the wrong order."], "caution": "Some of these results are doubtful; see the notes after them.", "values": {"plasma_frequency_eV": 1.12, "rms_fermi_velocity_1e5_m_per_s": 2.4, "resistivity_times_mean_free_path_1e-16_ohm_m2": 98.0, "lowest_plasma_frequency_eV": 0.12, "highest_plasma_frequency_eV": 1.94, "resistivity_times_mean_free_path_along_best_axis_1e-16_ohm_m2": 33.2, "resistivity_times_mean_free_path_along_worst_axis_1e-16_ohm_m2": null, "spin_polarisation_of_current_percent": -100}, "structure": {"cell": {"a": 3.741, "b": 6.854, "c": 14.886}, "sites": [["Sr", "4g", 0, 0.2577, 0], ["Sr", "4i", 0, 0, 0.2939], ["N", "4i", 0, 0, 0.4549], ["F", "2b", 0, 0.5, 0.5], ["F", "8l", 0, 0.2579, 0.1757]], "relaxed_in": "r²SCAN", "starting_structure": "a calculated one from the Alexandria database"}, "ground_state": {"method": "r²SCAN", "program": "dft", "energy_above_hull_meV_per_atom": 107, "magnetic_order": "ferromagnetic", "kind_of_order_is_decided_in_this_method": false}, "notes_on_the_results": {"notes": ["The plasma frequency is 1.94 eV along a, 0.18 along c and 0.12 along b, with a root mean square of 1.12.", "The resistivity times λ is 33.2 × 10⁻¹⁶ Ω m² along a, 3000 along c and 5900 along b, with a harmonic mean of 98.0. A product of over 999 isn't given as a value, since it is only rough, and the k-mesh's noise can make it far too low.", "The mean plasma frequency is 0.00 eV for the majority spin and 1.12 eV for the minority spin, which add in squares. In these sums the two spins have 0.00 and 0.15 states per eV and atom. With one relaxation time, the current's spin polarisation is 100%, in favour of the minority spin.", "A plasma frequency under 0.2 eV may be mostly the k-mesh's noise.", "Its free electrons move almost only along one direction. Such a metal often opens a gap by a Peierls distortion, which needs a larger cell or less symmetry than the relaxation allows.", "The remaining notes are on the crystal's structure and ground state.", "The magnetic order is undecided, since the lowest states are too close to rank with confidence."]}, "run_times": {"this_property": ["r²SCAN single point with band energies, 5 runs (11 atoms, 768 k-points, spin-polarised): from 22 s (bands at 76 k-points) to 39 s (bands at 498 k-points) on 16 vCPUs, summing to 2.5 min.", "BoltzTraP2, band interpolation and Boltzmann transport, 3 runs (11 atoms, 3 bands): from 2 s (76 irreducible k-points) to 3 s (498 irreducible k-points) on 4 vCPUs (AMD EPYC), summing to 7 s.", "Together these used 40 vCPU-minutes."]}}